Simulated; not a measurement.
{"fragment": "HCOO", "formula": "CHO2", "covered_by": "(MeCp)*, 3 in the cell, or 1.9 a nm²", "abbreviations": {"MeCp": "methylcyclopentadienyl, C6H7"}, "face": "Rh(111)", "about": "Part of a network of reactions for the thermal atomic layer deposition of Rh on itself. The slab was cut from the crystal at rev-vdW-DF2's lattice (a = 3.811 Å), and is 6.6 Å thick, with its lowest 50% of atoms held. In rev-vdW-DF2's tests of this slab with Cl, CO and an adatom, a finer k-mesh than the energies' moved an energy of adsorption by up to 0.01 eV (0.6%), a wider cell (where the site was the same) by 0.04 eV (2.1%), and more held layers by 0.06 eV (3.0%), where the percentages are of those energies' mean size. The clean slab has no moment in rev-vdW-DF2, but r²SCAN+rVV10 has a magnetic state that is 3 meV an atom lower, which isn't used.", "method": "Plane-wave PAW DFT in our DFT code. rev-vdW-DF2 made the structures and vibrations, from starts that learned potentials proposed, and r²SCAN+rVV10, optB88-vdW and RPBE are single points on those structures. optB88-vdW is close kin to rev-vdW-DF2, so their agreement shows little. RPBE has no dispersion, so it binds large fragments too weakly, to the slab and to each other. A star marks what is adsorbed. Energies are electronic, with no zero-point energy unless they say so. PET-MAD ran with D3 dispersion. The slab is Rh100, with its lowest 50 atoms held, in a cell of 1.57 nm² by 25 Å, with a dipole correction. Its k-mesh is 2×2 shifted for structures and 3×3 for energies, which are extrapolated from a Gaussian smearing of 0.2 eV. Each energy had a search for lower electronic states. rev-vdW-DF2's also tested for a magnet, and the other methods have spin only where it found one. In a bond or a structure the slab's atoms are marked (s) and the layer's (l), and z is from the slab's highest atom under the layer alone. Atoms count as bonded within 1.22 times the sum of their covalent radii plus 0.1 Å, and hollows of different stacking aren't told apart. Wavenumbers are with the slab held still, so by the reduced mass the stretch of a bond to one of its atoms is too low, by up to about half where that atom is much the lighter. The layer is held still too, so the stretch of a heavy atom's bond to one of its light atoms can be several times too low. The layer's copies are spectators, and whatever the equation names is added to them. Every structure has that same count, which stay whole on the slab but are arranged anew, and its energy is taken against the layer alone, as its own search arranged it, which needn't be the lowest way. What is added can squeeze the spectators into the rest of a small cell, which can cost more than on a wide face at this coverage. Only a metal atom that is added, bare or in a complex, may bond to spectators, and not if one of its ligands is their like. Any other bond to one counts as another species, and so as another step. Whether such a layer would form, or last at a process's temperature, isn't tested here.", "the_layer_alone_in_rev-vdW-DF2": {"copies_by_their_bonds": {"C to 1 Rh (×5)": 3}}, "known_errors": ["Against 9 binding energies of H, O and small molecules on Ru, Rh and Ir, derived from measurements, the mean absolute error was 0.33 eV (29% of the mean size) in rev-vdW-DF2, 0.49 (43%) in r²SCAN+rVV10, 0.33 (29%) in optB88-vdW and 0.29 (25%) in RPBE. In rev-vdW-DF2, all of them were too strong. RPBE's error is mostly that of NH₃ and two alkanes, which it binds too weakly or not at all. In rev-vdW-DF2, 7 differences between them of over 0.2 eV (0.61 on average) were 25% off, and 100% had the right sign. So rev-vdW-DF2 missed our pass mark (0.2 eV and 25%, with differences under 50% off and 85% right in sign). Trends between faces are barely tested. No measured case had a halogen, a precursor or a large ligand, or was on Mo or a compound.", "That check is of clean faces. Among spectators only two values were checked, water's binding among O on Ru and CO's barrier to burning among O on Rh (with 0.44 of a layer, against the measured 0.5), and the mean absolute error was 0.18 eV (20% of the mean size) in rev-vdW-DF2, 0.33 (37%) in r²SCAN+rVV10, 0.18 (21%) in optB88-vdW and 0.27 (30%) in RPBE. These are too few for a pass.", "A lower arrangement may exist. A fragment that is no step's reactant has seldom had such a start.", "Of 161 random states and tops on covered faces, a search twice as long from another seed found one lower by over 0.1 eV for 29 (18%), by 1.12 eV at most, and only a higher one for 25. It found one for 1 of the 2 that had none.", "In 14 random cases with no spin in the narrower cells, VASP's r²SCAN+rVV10 gave the saddles' heights over their two ends within 0.008 eV of this program's on average (1.0% of their mean size), and 0.04 eV at worst."], "search": "The learned potential PET-MAD relaxed 69 starts, and then 32 changes to the lowest. Another learned potential relaxed the lowest again. DFT relaxed 3 of the proposed structures.", "reaction": "2 H2O(g) + CH4(g) → HCOO* + 3.5 H2(g)", "its_energy_eV": {"covered": {"rev-vdW-DF2": 1.02, "r²SCAN+rVV10": 1.07, "optB88-vdW": 0.83, "RPBE": 2.04, "range": "1.21 eV, 98% of their mean size (0.24 eV without RPBE)", "signs": "agree"}, "clean": {"rev-vdW-DF2": 1.13, "r²SCAN+rVV10": 1.17, "optB88-vdW": 0.98, "RPBE": 2.0}}, "rise_from_the_clean_face_eV": {"rev-vdW-DF2": -0.1, "r²SCAN+rVV10": -0.1, "optB88-vdW": -0.15, "RPBE": 0.04, "range": "0.19 eV, of values near zero (0.05 eV without RPBE)", "signs": "differ, but only by RPBE's"}, "in_rev-vdW-DF2": {"bonded": "O to 1 Rh (×2)", "bonded_on_the_clean_face": "O to 1 Rh (×2)", "bonds_to_the_slab_Å": {"O1–Rh(s)": [2.13], "O4–Rh(s)": [2.13]}, "own_bonds_Å": {"O1–C2": 1.27, "C2–H3": 1.11, "C2–O4": 1.26}, "bader_charge_e": -0.6, "bader_charges_e": {"O1": -1.11, "C2": 1.57, "H3": 0.05, "O4": -1.11}, "work_function_eV": {"the_layer_alone": 3.85, "with_it": 3.82}, "wavenumbers_cm-1": "89 119 129 277 310 314 744 953 1291 1324 1503 2893", "to_the_nearest_spectators_Å": ["O4–H(l) 2.52", "O1–H(l) 2.55", "O4–H(l) 3.42"], "structure_Å": "O1 0.00 0.00 1.99; C2 -0.59 0.98 2.53; H3 -0.59 0.97 3.65; O4 -1.17 1.96 1.99; Rh(s) 0.09 -0.17 -0.14; Rh(s) -1.27 2.16 -0.13; H(l) -0.28 4.28 2.42; H(l) 1.40 -2.08 2.42; H(l) -4.45 1.08 2.30"}, "notes": ["Some of the clean face's values are from a cell of another width."], "run_times": ["a search for a fragment's layers with the learned potential PET-MAD (191 atoms): 3,828 s on 16 vCPUs (AMD EPYC).", "anneals by molecular dynamics, and relaxations with a learned potential, and not DFT (139 atoms): 109 s on one shared H100.", "relaxations with a learned potential, and not DFT, 2 runs (139 to 143 atoms): 2 s each on one shared H100.", "rev-vdW-DF2 relaxation of a slab in our DFT code, 7 runs (139 to 143 atoms): 236 to 433 s each on 16 vCPUs (AMD EPYC, Intel Xeon).", "a run of our DFT code that needed more memory (139 atoms): 1,418 s on 16 vCPUs (AMD EPYC).", "rev-vdW-DF2 single point on a slab in our DFT code, with a search for lower electronic states (139 atoms): 635 s on 32 vCPUs (AMD EPYC).", "a search for a fragment's poses with the learned potential PET-MAD (104 atoms): 677 s on 16 vCPUs (AMD EPYC).", "a search for a fragment's poses among spectators with the learned potential PET-MAD (143 atoms): 704 s on 16 vCPUs (Intel Xeon).", "rev-vdW-DF2 single point on a slab in our DFT code, with a search for lower electronic states, 3 runs (139 to 143 atoms): 92 to 1,276 s each on 16 vCPUs (AMD EPYC, Intel Xeon).", "r²SCAN+rVV10 single point on a slab in our DFT code, with a search for lower electronic states, 2 runs (139 to 143 atoms): 434 to 1,041 s each on 16 vCPUs (AMD EPYC, Intel Xeon).", "optB88-vdW single point on a slab in our DFT code, with a search for lower electronic states, 2 runs (139 to 143 atoms): 362 to 456 s each on 16 vCPUs (Intel Xeon).", "RPBE single point on a slab in our DFT code, with a search for lower electronic states, 2 runs (139 to 143 atoms): 94 to 117 s each on 16 vCPUs (AMD EPYC).", "rev-vdW-DF2 force constants of an adsorbate by finite differences in our DFT code (143 atoms): 1,625 s on 16 vCPUs (Intel Xeon)."]}